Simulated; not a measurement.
{"formula": "Tl3Tb2HoTe6", "space_group": "C2/m", "property": "relaxed structure and formation energy", "method": {"name": "r²SCAN+rVV10", "program": "our DFT code"}, "notes": ["A learned potential took the relaxation's first steps, and DFT finished it. No distortion of lower symmetry was looked for, except any that an order of spins or orbitals brings, so the crystal may be unstable against one.", "The values with spin–orbit coupling rest on a further run, with no atom moved. All the others leave it out. In our tests on six compounds, our DFT code and VASP differed by 0.01 eV per atom on average in the coupling's effect on the formation energy.", "The hull is built from a list of measured and predicted phases of these elements, in the same method. Most of those were relaxed by a learned potential and then loosely by DFT, which in a few left the potential's cell as it was.", "A label such as Tl1 counts that element's sites, in the structure's order.", "Our list of phases has no other structure of this formula, so none was compared.", "Tb and Ho are calculated as trivalent, with their 4f electrons held in the core, so those moments and levels are left out. Their PAW files are pslibrary's, regenerated with an added f projector that was set by agreement with VASP.", "Holding 4f in the core leaves false steps in formation energy from one lanthanide to the next. The energy above the hull mostly cancels these steps. A frozen 4f shell overstates the lanthanides' contraction. In our r²SCAN tests against measured cells, insulators' volumes were typically 2% too large with Pr or Nd and 1 to 2% too small with Dy to Tm, against 0.5% too large with Y, La or Lu.", "Without spin–orbit coupling, a narrow gap in r²SCAN+rVV10 of a compound of Sb, Te, Hg or Tl can be too wide as well as too narrow.", "With spin–orbit coupling a gap in r²SCAN+rVV10 is usually too narrow, so it needn't be nearer the real one than the gap without.", "Its values with spin–orbit coupling are our DFT code's without it, plus the changes that VASP finds in r²SCAN, since our DFT code can't add it with our PAW files that hold 4f electrons in the core."], "structure": {"cell": {"a": 7.63, "b": 13.216, "c": 8.48, "beta": 107.45}, "sites": [["Tl", "2a", 0, 0, 0], ["Tl", "4g", 0, 0.3325, 0], ["Tb", "4h", 0, 0.1666, 0.5], ["Ho", "2d", 0, 0.5, 0.5], ["Te", "4i", 0.2409, 0, 0.7161], ["Te", "8j", 0.2374, 0.3344, 0.7154]], "relaxed_in": "r²SCAN+rVV10", "before_relaxation": {"source": "a calculated one from the Alexandria database", "space_group": "C2/m", "cell": {"a": 7.718, "b": 13.368, "c": 8.582, "beta": 107.44}, "sites": [["Tl", "2a", 0, 0, 0], ["Tl", "4g", 0, 0.3325, 0], ["Tb", "4h", 0, 0.1665, 0.5], ["Ho", "2d", 0, 0.5, 0.5], ["Te", "4i", 0.2401, 0, 0.714], ["Te", "8j", 0.2367, 0.3343, 0.7133]]}}, "values": {"formation_energy_eV_per_atom": -1.238, "energy_above_hull_meV_per_atom": 0, "band_gap_eV": 0.73, "gap_is_direct": false, "least_direct_gap_eV": 1.39, "density_g_per_cm3": 7.58, "volume_Å3_per_atom": 33.99, "magnetic_order_without_4f_moments": "none", "formation_energy_with_spin_orbit_eV_per_atom": -1.2, "band_gap_with_spin_orbit_eV": 0.6, "least_direct_gap_with_spin_orbit_eV": 1.15, "dimensions_of_bonding": 3, "is_polar": false, "nearest_neighbours_Å": {"Ho–Te": 3.07, "Tb–Te": 3.09, "Tl–Te": 3.42}, "neighbours": {"Tl1": "6 Te (4 at 3.42 and 2 at 3.44 Å) [TlTe₆ octahedron, angles 79 to 101°]", "Tl2": "6 Te (2 at 3.42, 2 at 3.43 and 2 at 3.44 Å) [TlTe₆ octahedron, angles 79 to 100°]", "Tb": "6 Te at 3.09 Å [TbTe₆ octahedron]", "Ho": "6 Te at 3.07 Å [HoTe₆ octahedron]", "Te1": "1 Ho at 3.07 Å, 2 Tb at 3.09 Å and 3 Tl (2 at 3.43 and 1 at 3.44 Å)", "Te2": "1 Ho at 3.07 Å, 2 Tb at 3.09 Å and 3 Tl (2 at 3.42 and 1 at 3.44 Å)"}, "lowest_mixture_of_other_formulas": [{"formula": "TlTbTe2", "space_group": "R-3m", "share_of_atoms": 0.667, "formation_energy_eV_per_atom": -1.243, "structure_is_from": "the Materials Project"}, {"formula": "TlHoTe2", "space_group": "R-3m", "share_of_atoms": 0.333, "formation_energy_eV_per_atom": -1.228, "structure_is_from": "the Materials Project"}], "energy_above_that_mixture_meV_per_atom": 0}, "notes_on_the_results": {"notes": ["Through its 6 Te, each Tl shares edges with 6 Tl, 4 Tb and 2 Ho, and corners with 4 Tb and 2 Ho. Through its 6 Te, Tb shares edges with 6 Tl, 3 Tb and 3 Ho, and corners with 6 Tl. Through its 6 Te, Ho shares edges with 6 Tl and 6 Tb, and corners with 6 Tl.", "The formation energy is relative to hcp Tl, hcp Tb (taken without spin, though weak 5d moments would lower that metal by about 20 meV per atom in r²SCAN with 4f frozen), hcp Ho (taken without spin, though weak 5d moments would lower that metal by about 20 meV per atom in r²SCAN with 4f frozen) and trigonal Te.", "No moments survive from a start with parallel spins.", "The band gap is indirect, from the zone-boundary point k = (0, 0, 0.5) to the zone-boundary point k = (0.5, 0.5, −0.5). The least direct gap lies at a point near k = (0, 0.1, 0.5). Here k is in the reciprocal axes of the conventional cell.", "In VASP's r²SCAN, the gap with spin–orbit coupling is 0.65 eV, against 0.78 eV without it. Its band edges weren't searched for again with spin–orbit coupling, so its gap with that may be too wide."], "on_the_method": {"known_error": "On compounds with a large volume per atom in our tests, it missed measured formation enthalpies by 0.06 eV per atom and volumes by 1.7% on average. Its competing phases and elements may have used any of our builds. Put on one zero, their energies agreed within 0.13 meV per atom in nine of ten, but about one magnetic run in fifty ended in another state."}}, "run_times": {"relaxation_and_ground_state": ["The learned potential PET-OMat, first guess at the structure, which DFT may not use (12 atoms): 6 s on 4 vCPUs (AMD EPYC).", "Our DFT code, r²SCAN+rVV10 single point (12 atoms, 3×3×3 k-mesh, spin-polarised): 57 s on 4 vCPUs (Intel Xeon).", "Our DFT code, r²SCAN+rVV10 relaxation, 2 runs (12 atoms): 15 s (3×3×3 k-mesh, 6 steps) and 19 s (100 k-points, 2 steps) on 16 vCPUs (Intel Xeon).", "Our DFT code, r²SCAN+rVV10 single point with band energies, 3 runs (12 atoms, 63 k-points): from 21 s (bands at 44 k-points) to 40 s (bands at 119 k-points) on 16 vCPUs (Intel Xeon), summing to 90 s."]}}